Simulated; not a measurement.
{"material": "amorphous Ge₅₀S₂₅Se₂₅", "nominal_atomic_percent": {"Ge": 50.0, "S": 25.0, "Se": 25.0}, "how_its_cells_were_made": "A learned potential (a NEP) cooled 6 melts of about 100 atoms (starting temperature 1200 K) at 0.7 K/ps, under 0.3 GPa, and another, PET-MAD, annealed them. VASP, in r²SCAN+rVV10 without spin, then relaxed each glass's atoms and volume at 0 K. The melts were cooled under a load, which was chosen to bring six trial glasses near their measured densities. So fast a quench leaves more disorder than a real glass has, and the composition may really crystallise or unmix.", "cell": "Number 3 of 6. One cell's values scatter about the glass's.", "atoms_in_the_cell": {"Ge": 50, "S": 25, "Se": 25}, "structure": {"method": "A learned potential's quench, last relaxed in r²SCAN+rVV10 by our DFT code.", "cubic_cell_side_angstrom": 13.655, "positions_angstrom": {"Ge": [[10.39, 12.07, 10.35], [6.06, 6.56, 12.04], [12.25, 3.88, 10.44], [3.42, 9.12, 11.93], [4.94, 4.38, 5.51], [3.22, 1.53, 12.06], [5.85, 10.29, 1.64], [10.93, 0.77, 4.99], [2.41, 9.55, 1.84], [2.54, 11.58, 11.42], [10.5, 1.43, 7.32], [12.02, 4.84, 12.75], [11.23, 6.38, 3.1], [5.44, 1.63, 10.83], [7.66, 0.59, 11.58], [10.56, 9.6, 4.27], [4.16, 8.03, 6.43], [11.86, 8.71, 9.47], [0.58, 11.78, 8.15], [4.94, 11.55, 3.55], [1.14, 2.25, 5.55], [0.24, 0.23, 6.8], [11.15, 11.98, 1.86], [8.14, 1.19, 8.32], [8.94, 0.3, 0.07], [0.11, 3.56, 0.31], [3.1, 6.78, 8.74], [3.67, 4.7, 10.17], [3.02, 3.51, 2.5], [1.45, 6.58, 1.06], [5.23, 0.27, 4.18], [5.12, 1.21, 8.36], [12.55, 1.65, 1.33], [9.68, 12.89, 3.59], [10.21, 3.92, 7.44], [3.97, 11.94, 6.93], [2.54, 3.39, 13.55], [8.25, 2.34, 4.93], [10.48, 6.92, 8.44], [9.84, 4.63, 0.48], [13.56, 7.33, 10.69], [12.11, 10.51, 7.71], [5.16, 2.31, 2.68], [7.84, 7.25, 2.36], [11.73, 2.52, 3.49], [7.38, 3.78, 13.16], [8.1, 8.84, 10.43], [6.73, 6.37, 8.24], [2.99, 2.63, 8.91], [7.93, 10.51, 12.72]], "S": [[7.06, 0.36, 5.43], [8.97, 11.09, 4.7], [0.97, 8.15, 2.71], [1.8, 1.77, 3.41], [10.22, 4.14, 2.88], [0.22, 4.93, 2.11], [9.9, 6.93, 1.16], [9.97, 11.95, 13.52], [6.24, 5.51, 0.42], [3.51, 0.12, 5.72], [0.07, 5.45, 9.57], [4.5, 12.66, 8.96], [11.17, 5.81, 6.63], [8.31, 6.91, 11.7], [8.54, 8.02, 8.08], [9.09, 1.82, 10.37], [12.74, 13.02, 5.09], [0.48, 11.83, 10.39], [7.92, 9.55, 1.64], [5.99, 6.54, 5.94], [2.89, 5.22, 12.24], [1.94, 8.29, 10.19], [10.4, 9.57, 10.96], [7.94, 12.15, 10.69], [11.57, 9.84, 2.26]], "Se": [[3.35, 5.41, 3.85], [2.58, 11.5, 3.15], [1.43, 9.93, 13.27], [6.72, 3.84, 3.66], [4.45, 8.38, 1.51], [2.66, 13.21, 13.22], [2.06, 3.86, 7.04], [12.95, 3.69, 5.16], [12.45, 9.3, 5.7], [8.01, 0.3, 2.27], [6.02, 4.05, 10.57], [2.18, 10.4, 7.08], [9.95, 4.91, 9.69], [5.86, 11.65, 13.36], [5.54, 10.57, 5.72], [13.21, 13.01, 1.28], [10.06, 11.64, 7.89], [7.77, 3.54, 7.17], [12.96, 7.09, 13.01], [10.72, 1.86, 13.42], [12.52, 1.15, 8.51], [1.4, 1.73, 10.48], [5.1, 8.34, 8.78], [9.31, 7.61, 4.48], [5.92, 1.88, 0.51]]}}, "density": {"method": "The volume that VASP's r²SCAN+rVV10 gave after the learned potential's quench.", "known_error": "It was about 4% under the measured density in 32 chalcogenide glasses and films.", "g_per_cm3": 4.18}, "thermal_conductivity": {"method": "Calculated by the harmonic theory of Allen and Feldman, in r²SCAN+rVV10 without spin, by our plane-wave PAW DFT code. That relaxed the cell's atoms again at its volume, to 0.003 eV/Å, and found its force constants by perturbation theory, at 300 eV and Γ. They were interpolated to 4×4×4 wavevectors, with the long-ranged forces of the Born charges. A mode's diffusivity sums its couplings to the others by the heat flux, and we gave that sum's delta function a Gaussian's standard deviation of 0.49 meV, which is four spacings of the lower half of the modes. The modes have Bose–Einstein statistics, and the structure is frozen at every temperature. Anharmonicity, the long free paths of sound waves, any electrons' heat and a film's interfaces are left out.", "known_error": "It usually reads low, and it failed its check on changes. For about 35 chalcogenide glasses and films at room temperature, it gave a median of about 0.75 of the measured value, and 0.6 to 1.15 for eight in ten. Most bulk selenides read about 0.7, as did Ge₂Sb₂Te₅, the best-measured film, while one laboratory's films and two Te-rich glasses mostly read high. It followed the changes among bulk Ge–Ga–Se glasses, but among like tellurides it did worse than assuming none. Other temperatures are unchecked, and many such glasses soften or crystallise below 600 K.", "at_300_k_w_per_m_k": 0.238, "along_x_y_and_z_at_300_k_w_per_m_k": [0.223, 0.244, 0.248], "by_temperature_w_per_m_k": {"100 K": 0.202, "150 K": 0.222, "200 K": 0.231, "250 K": 0.236, "300 K": 0.238, "400 K": 0.241, "500 K": 0.243, "600 K": 0.243}}, "dielectric_response": {"method": "Perturbation theory in r²SCAN+rVV10 by our DFT code, on one shifted k-point, with the ions' part from the harmonic modes at Γ. One soft mode can dominate that part in a cell.", "known_error": "These weren't checked against measurements, and defect levels in a quenched cell's gap can inflate them. In 99 chalcogenide cells the electronic constant was a median 6% above that of a method in VASP, and the static one 9%.", "electronic_dielectric_constant": 9.86, "static_dielectric_constant": 19.5, "mean_born_charges_e": {"Ge": 1.95, "S": -2.14, "Se": -1.77}}, "run_times": ["r²SCAN+rVV10 relaxation, perturbation theory with a field and Allen–Feldman sums in our DFT code (100 atoms): 719 s on 16 vCPUs (AMD EPYC)."]}